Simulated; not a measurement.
{"formula": "Sr6YGa(BO3)6", "space_group": "R-3", "property": "surface energy and band edges", "of": {"face": "(3 -2 -1 2)", "termination": "O, with O at 0.38 Å and 2 O at 0.72 Å beneath it as cut"}, "method": {"name": "r²SCAN on a slab, with HSE06 for the band edges that are marked so", "program": "dft", "known_error": "In our tests on ten faces, ionisation energies were on average 0.4 eV off in HSE06 and 0.8 in r²SCAN, and up to 1.1 and 1.7 too low (MgO), and seven faces' affinities 0.3 and 0.4 eV off on average, and up to 0.9 and 1.2; the surface energy is untested."}, "notes": ["The band edges are the crystal's own, and leave out the face's states in the gap.", "The cut isn't flat, but goes round some atoms.", "The cut breaks 15.3 Sr–O (2.53 to 2.85 Å), 1.5 B–O (1.39 Å), 1.5 Ga–O (1.99 Å) and 1.5 Y–O (2.27 Å) bonds per nm², for the two new faces together.", "The slab is bare and stoichiometric. A learned potential (PET-OMat) chose its cut and starting positions, from which r²SCAN relaxed it, with its middle held. A reconstruction may have been missed.", "The remaining notes are on the crystal's structure and ground state.", "The gap in r²SCAN is typically 20 to 30% too narrow, by our tests."], "caution": "Some of these results are doubtful; see the notes after them.", "structure": {"cell": {"a": 12.189, "c": 9.134}, "sites": [["Sr", "18f", 0.0422, 0.4715, 0.305], ["Y", "3a", 0, 0, 0], ["Ga", "3b", 0, 0, 0.5], ["B", "18f", 0.057, 0.1919, 0.2419], ["O", "18f", 0.0071, 0.2629, 0.1913], ["O", "18f", 0.0323, 0.8714, 0.1511], ["O", "18f", 0.0433, 0.1563, 0.388]], "relaxed_in": "r²SCAN", "starting_structure": "a calculated one from the Materials Cloud three-dimensional crystals database, as copied in the data set Massive Atomic Diversity", "slab": {"atoms": 192, "thickness_A": 18.0, "surface_cell": {"a": 9.31, "b": 14.4, "gamma": 76.6}}}, "values": {"surface_energy_J_per_m2": 0.88, "ionisation_energy_eV": 6.29, "electron_affinity_eV": 0.88, "ionisation_energy_hse06_eV": 7.11, "electron_affinity_hse06_eV": 0.59, "gap_at_face_eV": 4.23, "filled_surface_states_above_valence_top_eV": 0.79, "empty_surface_states_below_conduction_bottom_eV": 0.39, "tensile_surface_stress_averaged_over_directions_N_per_m": 0.6, "outer_atoms_move_out_from_slab_middle_A": {"O": -1.52}}, "ground_state": {"method": "r²SCAN", "program": "dft", "energy_above_hull_meV_per_atom": 0, "magnetic_order": "none"}, "notes_on_the_results": {"notes": ["Relaxing forms new B–O bonds of 1.47 Å in place of severed ones.", "It moves O atoms by up to 2.4 Å, so the values are of a face that has rearranged, and may no longer end as it was cut.", "The lowest of the face's empty states lies only 1.27 eV under the vacuum level, and so may reach well outside the face.", "The gap at the face isn't converged with thickness: a thinner slab's is at most 3.90 eV.", "Another cut of this face gives 1.0 J/m²."]}, "run_times": {"this_property": ["The learned potential PET-OMat, first guess at the structure, which DFT may not use (32 atoms): 16 s on 4 vCPUs (AMD EPYC).", "The learned potential PET-OMat, screening and relaxations of candidate slabs, 5 runs: from 9 s (at most 128 atoms) to 23 min (at most 128 atoms, 12 faces) on 16 vCPUs, summing to 55 min.", "r²SCAN relaxation in a fixed cell, 8 runs (cell with vacuum): from 39 s (96 atoms, 6 k-points, 6 steps) to 3.4 min (256 atoms, 3 k-points, 9 steps) on 16 vCPUs (AMD EPYC), summing to 15 min.", "r²SCAN single point, 12 runs (cell with vacuum): from 17 s (64 atoms, 4 k-points) to 2.2 min (192 atoms, 6 k-points) on 16 vCPUs (AMD EPYC), summing to 12 min.", "r²SCAN single point, 3 runs (32 atoms): from 22 s (30 k-points) to 27 s (48 k-points) on 4 vCPUs (AMD EPYC), summing to 74 s.", "r²SCAN single point with band energies, 4 runs (cell with vacuum): from 62 s (96 atoms, 9 k-points, bands at 17 k-points) to 5.0 min (256 atoms, 3 k-points, bands at 11 k-points) on 16 vCPUs (AMD EPYC), summing to 15 min.", "r²SCAN single point with band energies (32 atoms, 3×3×3 k-mesh, bands at 1 k-point): 11 s on 4 vCPUs (AMD EPYC).", "HSE06 single point with band energies (32 atoms, 3×3×3 k-mesh, bands at 1 k-point): 32 s on 16 vCPUs (AMD EPYC).", "HSE06 single point, 4 runs (cell with vacuum): from 80 s (64 atoms, 4 k-points) to 4.4 min (160 atoms, 2 k-points) on 16 vCPUs (AMD EPYC), summing to 10 min.", "Together these used 29 vCPU-hours.", "These runs were for 4 cuts of its faces together."]}}